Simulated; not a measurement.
{"formula": "YCuW2O8", "space_group": "P-1", "property": "Seebeck coefficient against doping and temperature", "of": {"carriers": "holes"}, "method": {"name": "Boltzmann equation at a constant relaxation time, on r²SCAN's bands with spin–orbit coupling", "program": "The DFT code and BoltzTraP2 26.3.1"}, "notes": ["Each mass is that of one parabolic band with as many holes and the same conductivity or Seebeck coefficient. Those are of the holes alone, and count the undoped crystal's own among them.", "The values without an axis are for grains of all orientations side by side. In so low a symmetry the axes are the conductivity's principal ones, which are found anew at each doping and temperature.", "While one sign of carrier conducts, the coefficient depends on how the relaxation time changes with energy, and not on its length. The second set of values has scattering in proportion to the density of states, which in doped crystals missed measurements by more, nearly always falling short, and sometimes had the wrong sign.", "The highest power factor is sought among the dopings of 10¹⁷ to 10²¹ per cm³ that give the coefficient the carriers' own sign, and leave the Fermi level within 0.5 eV of the gap.", "Doping only moves the Fermi level in the static crystal's bands, which is crude at 10²¹ per cm³. Phonon drag and polarons are left out, and whether the crystal can be so doped or so heated isn't calculated.", "The remaining notes are on the crystal's structure and ground state.", "A real form can lie above another if it is made at high pressure or temperature. DFT can also misrank two forms, as r²SCAN puts rutile above anatase, and hcp Co above bcc.", "r²SCAN binds monovalent Cu in oxides too weakly against divalent Cu and the metal, by about 0.1 eV for each Cu atom in our test against measurement. So it makes Cu₂O unstable against CuO and Cu, though the real one is stable.", "r²SCAN puts Cu's and Ag's filled d levels too high, so such a compound's gap is typically 0.8 to 1.5 eV too narrow, and can close."], "caution": "Some of these results are doubtful; see the notes after them.", "structure": {"cell": {"a": 4.999, "b": 6.013, "c": 6.038, "alpha": 109.62, "beta": 91.91, "gamma": 113.13}, "sites": [["Y", "1a", 0, 0, 0], ["Cu", "1f", 0.5, 0, 0.5], ["W", "2i", 0.2439, 0.4799, 0.6714], ["O", "2i", 0.007, 0.255, 0.7868], ["O", "2i", 0.0323, 0.6935, 0.6685], ["O", "2i", 0.457, 0.2958, 0.5242], ["O", "2i", 0.4906, 0.2662, 0.0717]], "relaxed_in": "r²SCAN", "starting_structure": "a calculated one from the Materials Project"}, "values": {"net_doping_per_cm3": [1e+18, 1e+19, 1e+20, 1e+21], "seebeck_coefficient_microvolt_per_K": {"300 K": [661, 464, 271, 112], "600 K": [752, 554, 357, 166], "900 K": [508, 582, 387, 189]}, "seebeck_coefficient_with_scattering_by_density_of_states_microvolt_per_K": {"300 K": [586, 388, 196, 46], "600 K": [686, 488, 292, 109], "900 K": [317, 532, 340, 147]}, "seebeck_coefficient_by_axis_microvolt_per_K": {"best conducting": {"300 K": [667, 470, 278, 118], "600 K": [756, 558, 361, 168], "900 K": [541, 584, 389, 190]}, "second": {"300 K": [664, 466, 273, 109], "600 K": [751, 553, 356, 165], "900 K": [638, 582, 386, 187]}, "third": {"300 K": [631, 433, 240, 89], "600 K": [736, 538, 341, 159], "900 K": [98, 567, 381, 186]}}, "conductivity_over_relaxation_time_1e18_per_ohm_m_s": {"300 K": [0.007, 0.07, 0.67, 5.3], "600 K": [0.0045, 0.045, 0.45, 3.8], "900 K": [0.004, 0.032, 0.32, 2.8]}, "conductivity_over_relaxation_time_by_axis_1e18_per_ohm_m_s": {"best conducting": {"300 K": [0.011, 0.11, 1.1, 8.9], "600 K": [0.0075, 0.075, 0.74, 6.5], "900 K": [0.0066, 0.054, 0.53, 4.8]}, "second": {"300 K": [0.0072, 0.072, 0.69, 5.3], "600 K": [0.0047, 0.047, 0.46, 3.9], "900 K": [0.0038, 0.033, 0.33, 2.9]}, "third": {"300 K": [0.0028, 0.028, 0.26, 1.5], "600 K": [0.0015, 0.015, 0.14, 1.1], "900 K": [0.0017, 0.01, 0.098, 0.85]}}, "undoped_seebeck_coefficient_microvolt_per_K": {"600 K": -584, "900 K": -440}, "undoped_seebeck_coefficient_with_scattering_by_density_of_states_microvolt_per_K": {"600 K": -790, "900 K": -572}, "undoped_seebeck_coefficient_by_axis_microvolt_per_K": {"best conducting": {"600 K": -550, "900 K": -410}, "second": {"600 K": -988, "900 K": -702}, "third": {"600 K": -14, "900 K": -124}}, "undoped_conductivity_over_relaxation_time_1e18_per_ohm_m_s": {"600 K": 3.3e-05, "900 K": 0.0034}, "undoped_conductivity_over_relaxation_time_by_axis_1e18_per_ohm_m_s": {"best conducting": {"600 K": 5e-05, "900 K": 0.0052}, "second": {"600 K": 3e-05, "900 K": 0.003}, "third": {"600 K": 1.8e-05, "900 K": 0.002}}, "undoped_carriers_of_each_sign_per_cm3": {"600 K": 1900000000000000.0, "900 K": 2.5e+17}, "fermi_level_below_the_valence_band_top_eV": {"300 K": [-0.13, -0.07, -0.01, 0.07], "600 K": [-0.34, -0.22, -0.1, 0.03], "900 K": [-0.56, -0.39, -0.21, -0.02]}, "conductivity_mass_in_electron_masses": {"300 K": [4.0, 4.0, 4.2, 5.3], "600 K": [6.2, 6.2, 6.3, 7.4], "900 K": [8.7, 8.8, 8.9, 9.9]}, "seebeck_mass_in_electron_masses": {"300 K": [3.7, 3.7, 3.8, 4.1], "600 K": [3.7, 3.7, 3.7, 3.6], "900 K": [3.2, 3.2, 3.1, 2.9]}, "highest_power_factor_over_relaxation_time_1e10_W_per_m_K2_s": {"300 K": 7.1, "600 K": 11, "900 K": 10}, "doping_at_that_power_factor_per_cm3": {"300 K": 5e+20, "600 K": 8e+20, "900 K": 9e+20}, "seebeck_coefficient_at_that_power_factor_microvolt_per_K": {"300 K": 149, "600 K": 185, "900 K": 195}, "gap_of_these_bands_eV": 1.3}, "ground_state": {"method": "r²SCAN", "program": "dft", "energy_above_hull_meV_per_atom": 21, "magnetic_order": "none"}, "notes_on_the_results": {"notes": ["The undoped crystal's own electrons and holes change the coefficient by 10 μV/K or more up to 10¹⁸ per cm³ at 900 K, and the second set's often at heavier doping and lower temperature too. Those values hang on the gap, and on giving electrons and holes the same relaxation time. r²SCAN usually makes a gap too narrow. HSE06 gives these bands a gap of 2.35 eV.", "The bands have a gap of 1.30 eV, against a gap of 1.33 eV without spin–orbit coupling.", "Within 0.3 eV of their top, the valence bands have maxima at the zone-boundary point k = (0.5, −0.5, 0) (one valley). Here k is in the reciprocal axes of the conventional cell. Valleys with a barrier of under 15 meV between them count as one. Where two bands cross, the interpolation can make the crossing look like a valley.", "The sums count the calculated bands' states within 1.2 eV of the band edges, with BoltzTraP2's limit on the Fermi function's argument (fd._FD_XMAX) set to 60. For the second set, our script finds the mean squared velocity at each energy in bins of 0.005 meV, on up to eight randomly shifted k-meshes.", "BoltzTraP2 interpolated the bands from 314 k-points that symmetry leaves distinct, and misses further points near the edges by about 1 meV. As a check, the sums were repeated with those further points in the interpolation, with other random shifts. That changes the given tables of Seebeck coefficients and conductivities by 1% or less, with a coefficient's size taken as at least 86 μV/K and at most 500.", "The undoped values hang on the gap, and the coefficient above all on the assumption that electrons and holes have the same relaxation time. At 600 K they hold only for a perfect crystal, since a real one's defects can outnumber so few carriers. At 300 K so few carriers cross the gap that they aren't given.", "The remaining notes are on the crystal's structure and ground state.", "Another structure of this formula, a measured one (COD 2002699) in space group P2/c, lies 6 meV per atom below the crystal."], "on_the_method": {"known_error": "In our only tests with gaps over 1 eV in r²SCAN, on three oxides and TiCoSb, whose gaps reach 2.2 eV, it fell short of all 14 measured coefficients, typically by a third."}}, "run_times": {"this_property": ["r²SCAN+SOC single point with band energies, 2 runs (12 atoms, 64 k-points): 25 s (bands at 128 k-points) and 35 s (bands at 226 k-points) on 16 vCPUs (AMD EPYC).", "BoltzTraP2, band interpolation and Boltzmann transport, 2 runs (12 atoms, 10 bands): 21 s (314 irreducible k-points) and 21 s (354 irreducible k-points) on 4 vCPUs (AMD EPYC).", "BoltzTraP2, band interpolation and search for valleys (12 atoms, 10 bands, 314 irreducible k-points): 2 s on 4 vCPUs (AMD EPYC).", "Together these used 19 vCPU-minutes."]}}